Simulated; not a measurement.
{"formula": "Pd21Ge8", "space_group": "I4_1/a", "property": "surface energy and work function", "of": {"face": "(1 0 1)", "termination": "Pd, with Pd2Ge at 0.44 Å beneath it as cut"}, "method": {"name": "r²SCAN on a slab", "program": "dft", "known_error": "In our r²SCAN tests, work functions were 0.2 eV too low on average and up to 0.7 (37 faces of 16 crystals), and five elements' mean surface energies within 21% of measurement; compounds' are untested."}, "notes": ["The surface stress is rough: in our test on one face of a metal, it went from 0.8 to 1.9 N/m with the mesh and the thickness.", "The cut parts a slightly buckled plane of atoms, and a face that ends in the whole plane can have very different values.", "The cut breaks 29.4 Pd–Pd (2.71 to 3.20 Å) and 20.2 Pd–Ge (2.52 to 2.81 Å) bonds per nm², for the two new faces together.", "The slab is bare and stoichiometric. A learned potential (PET-OMat) chose its cut and starting positions, from which r²SCAN relaxed it. A reconstruction may have been missed, and no other thickness was tried."], "structure": {"origin_choice": 2, "cell": {"a": 13.143, "c": 10.067}, "sites": [["Pd", "4a", 0, 0.25, 0.125], ["Pd", "16f", 0.0143, 0.03, 0.1359], ["Pd", "16f", 0.0533, 0.3394, 0.7281], ["Pd", "16f", 0.0821, 0.3575, 0.3462], ["Pd", "16f", 0.0911, 0.0032, 0.4274], ["Pd", "16f", 0.2023, 0.4724, 0.1384], ["Ge", "16f", 0.0958, 0.3737, 0.9713], ["Ge", "16f", 0.0968, 0.0468, 0.677]], "relaxed_in": "r²SCAN", "starting_structure": "a calculated one from the Materials Project", "slab": {"atoms": 116, "thickness_A": 16.0, "surface_cell": {"a": 10.57, "b": 10.57, "gamma": 76.9}}}, "values": {"surface_energy_J_per_m2": 1.41, "work_function_eV": 4.67, "tensile_surface_stress_averaged_over_directions_N_per_m": 1.9, "outer_atoms_move_out_from_slab_middle_A": {"Pd": -0.25}}, "ground_state": {"method": "r²SCAN", "program": "dft", "energy_above_hull_meV_per_atom": 0, "magnetic_order": "none"}, "notes_on_the_results": {"notes": ["Another cut of this face gives 1.45 J/m²."]}, "run_times": {"this_property": ["The learned potential PET-OMat, first guess at the structure, which DFT may not use (58 atoms): 12 s on 4 vCPUs (AMD EPYC).", "The learned potential PET-OMat, screening and relaxations of candidate slabs, 6 runs: from 10 s (at most 112 atoms) to 6.3 min (at most 118 atoms, 1 face) on 16 vCPUs, summing to 12 min.", "r²SCAN relaxation in a fixed cell, 2 runs (116 atoms, 16 k-points, cell with vacuum, 5 steps): 12 to 13 s each on one H100 GPU.", "r²SCAN relaxation in a fixed cell, 6 runs (116 atoms, cell with vacuum): from 4.8 min (12 k-points, 5 steps) to 12 min (16 k-points, 6 steps) on 16 vCPUs, summing to 45 min.", "r²SCAN single point, 2 runs: 11 s (58 atoms, 300 k-points) and 11 s (116 atoms, 36 k-points, cell with vacuum) on one H100 GPU.", "r²SCAN single point, 9 runs: from 4.4 min (116 atoms, 30 k-points, cell with vacuum) to 26 min (116 atoms, 36 k-points, cell with vacuum) on 16 vCPUs, summing to 98 min.", "Together these used 41 vCPU-hours and 47 s of an H100.", "These runs were for 8 cuts of its faces together."]}}